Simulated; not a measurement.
{"formula": "MgTaNi2", "space_group": "P4/mmm", "property": "optical response and colour of a metal", "method": {"name": "r²SCAN", "program": "dft", "known_error": "In our tests on 21 metals, its reflectance near 633 nm missed the measured one by 4 percentage points in the median, but by 19 to 28 in copper, TiN and AuAl₂, and in an earlier test by 38 in VN."}, "notes": ["The spectrum is that of independent particles, without local fields or spin–orbit coupling. The free electrons' damping isn't calculated, but taken as 0.1 eV. The transitions between bands are smeared by 0.1 eV, and their lifetimes, which would smooth peaks and dips, are left out.", "A reflectance is a flat surface's at normal incidence, and the colour is that of its mirror reflection in daylight. They and ε are means over polarisations. The film is free-standing and has that mean ε, and the sunlight is AM1.5G. The sphere is far smaller than the wavelength, and a value for a range is a mean over photon energy.", "The lowest plasmon is taken as the first energy at which ε₁ rises through zero with an ε₂ under 2, or under 5 if that zero is sharp. The strongest peak of energy loss can lie far higher. Over 8 eV ε₁ often grazes zero, so the plasmon can be many eV wide, and another zero could have counted. Its energy hasn't been tested against measurement."], "values": {"unscreened_plasma_energy_of_free_electrons_eV": 5.44, "least_unscreened_plasma_energy_over_polarisations_eV": 4.55, "polarisation_of_plasmon_and_onset": "across c", "lowest_plasmon_eV": 13.71, "interband_onset_eV": null, "reflectance_percent": {"450 nm": 47, "550 nm": 50, "633 nm": 59, "650 nm": 60}, "permittivity_at_633_nm": {"ε1": -6.2, "ε2": 15}, "interband_ε2": {"0.5 eV": 63, "0.75 eV": 50, "1 eV": 34, "1.25 eV": 25, "1.5 eV": 20, "2 eV": 14, "3 eV": 12, "5 eV": 11}, "plasmonic_quality_−ε1/ε2_at_633_nm": 0.42, "colour_CIELAB": {"L*": 77, "a*": 6, "b*": 5, "C*": 8}, "sunlight_absorbed_by_an_opaque_piece_percent": 38, "daylight_through_a_10_nm_film_percent": 33, "width_of_hyperbolic_range_eV": 0.0, "absorption_of_a_small_sphere_in_water_um2_per_um3": {"400 to 700 nm": 19, "700 to 1350 nm": 5.2}, "mean_interband_ε2_from_800_to_2500_nm": 37}, "structure": {"cell": {"a": 2.828, "c": 6.95}, "sites": [["Ta", "1a", 0, 0, 0], ["Ni", "2h", 0.5, 0.5, 0.2491], ["Mg", "1b", 0, 0, 0.5]], "relaxed_in": "r²SCAN", "starting_structure": "a guess, made by putting other elements into a known structure and scaling its cell"}, "ground_state": {"method": "r²SCAN", "program": "dft", "energy_above_hull_meV_per_atom": 105, "magnetic_order": "none"}, "notes_on_the_results": {"notes": ["The free electrons' plasma energy is 5.44 eV (5.8 across c and 4.5 along c). The plasmon is given for light polarised across c, where the crystal conducts best. That polarisation's ε₁ first rises through zero at 2.90 eV, but with an ε₂ of 11 that is too damped to count as a plasmon. The lowest zero that is sharp, or has little loss, is the plasmon at 13.71 eV.", "For light polarised across c, the ε₂ of the transitions between bands is already over 1 at 0.3 eV, the lowest energy that is looked at, so no onset is given. A clear window, in which it stays under 1 just above the plasmon, is looked for only where the plasmon lies under 5 eV.", "The absorption of a small sphere of it in water has no strong, clear peak between 0.5 and 5 eV, but rises to 48 μm² per μm³ by 5 eV. The sphere's plasmon needs ε₁ near −3.5 and a small ε₂.", "From 3.09 eV to 3.70 eV, ε₁ is negative for one polarisation and positive for another, and that is the widest of several such stretches. But to count as hyperbolic it has to be larger in size than ε₂ in both, and no such range is 0.05 eV wide. Within that stretch it comes nearest at 3.58 eV, where ε is 2.1 + 14i across c and −1.8 + 12i along c."]}, "run_times": {"this_property": ["r²SCAN single point with independent-particle optics (4 atoms, 1,024 k-points, 64 bands, k·p interpolation between the k-points): 51 s on 4 vCPUs (AMD EPYC)."]}}